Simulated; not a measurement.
{"formula": "LaNiO2", "space_group": "P4/mmm", "property": "plasma frequency and Fermi velocity", "method": {"name": "r²SCAN+U (U = 2.4 eV on Ni)", "program": "The DFT code and BoltzTraP2 26.3.1", "known_error": "In our tests on 28 metals, its plasma frequencies missed the measured ones by 13% in the median and were mostly too high, most of all in the magnets Fe and FeSn, at 1.7 and 2.6 times the measured."}, "notes": ["BoltzTraP2 interpolated the bands from 469 irreducible k-points. The sums over the Fermi surface are at 300 K, without spin–orbit coupling. The plasma frequency is Drude's, unscreened. All electrons are taken to have one mean free path λ, which isn't calculated. Correlations that make electrons heavier are left out.", "These figures depend on the U, and this method can leave a real Mott insulator metallic.", "These are the figures of the magnetic order that is given, and can change much with that order.", "The remaining notes are on the crystal's structure and ground state.", "r²SCAN+U can choose the wrong magnetic order, or give one to a crystal that really has none."], "caution": "Some of these results are doubtful; see the notes after them.", "structure": {"cell": {"a": 3.984, "c": 3.339}, "sites": [["La", "1a", 0, 0, 0], ["Ni", "1d", 0.5, 0.5, 0.5], ["O", "2e", 0, 0.5, 0.5]], "relaxed_in": "r²SCAN+U (U = 2.4 eV on Ni)", "starting_structure": "a calculated one from the Materials Project"}, "values": {"plasma_frequency_eV": 1.16, "rms_fermi_velocity_1e5_m_per_s": 2.32, "resistivity_times_mean_free_path_1e-16_ohm_m2": 97.7, "lowest_plasma_frequency_eV": 0.54, "highest_plasma_frequency_eV": 1.85, "resistivity_times_mean_free_path_along_best_axis_1e-16_ohm_m2": 37.1, "resistivity_times_mean_free_path_along_worst_axis_1e-16_ohm_m2": 532}, "ground_state": {"method": "r²SCAN+U", "program": "dft", "energy_above_hull_meV_per_atom": 230, "magnetic_order": "antiferromagnetic"}, "notes_on_the_results": {"notes": ["The plasma frequency is 0.54 eV in the ab plane and 1.85 along c, with a root mean square of 1.16.", "The resistivity times λ is 532 × 10⁻¹⁶ Ω m² in the ab plane and 37.1 along c, with a harmonic mean of 97.7.", "Its free electrons move almost only along one direction. Such a metal often opens a gap by a Peierls distortion, which needs a larger cell or less symmetry than the relaxation allows.", "In this method it has few carriers, whose number rests on a slight overlap of the bands, so these figures are only rough.", "The remaining notes are on the crystal's structure and ground state.", "The lowest calculated mixture of competing phases rests on the fitted energy of Ni, with which that metal's compounds are usually off by 0.1 eV for each of its atoms, and seldom by over 0.3. Alloys and other metal-rich compounds of Ni are left out in r²SCAN+U, and one of them might lower the mixture.", "The crystal comes out as a metal with its U, which suits insulators: a U favours moments, and an order of charges or orbitals that would open a gap can be missed."]}, "run_times": {"this_property": ["r²SCAN+U single point with band energies, 5 runs (8 atoms, 882 k-points, spin-polarised): from 12 s (bands at 80 k-points) to 34 s (bands at 320 k-points) on 16 vCPUs, summing to 98 s.", "BoltzTraP2, band interpolation and Boltzmann transport, 3 runs (8 atoms, 4 bands): from 3 s (80 irreducible k-points) to 4 s (469 irreducible k-points) on 4 vCPUs (Intel Xeon), summing to 10 s.", "Together these used 27 vCPU-minutes."]}}